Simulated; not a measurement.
{"film": "amorphous In–Ga–Zn oxide (In:Ga:Zn = 3:1:1)", "defect": "one N in place of an O", "series": "N atoms in place of O in amorphous In–Ga–Zn oxide (In:Ga:Zn = 3:1:1), from site to site", "method": "Plane-wave PAW DFT in our DFT code, at the one k-point (¼, ¼, ¼) and at the film's own fixed lattice. r²SCAN found the structures, with the middle of a smooth cutoff at 330 eV in the searches and then at 540 eV. HSE06, DD-PBE0 and HISS are single points at those structures, at 510 eV. DD-PBE0 has 1/ε∞ = 0.26 of exact exchange, by the film's calculated ε∞, and HISS is a double range-separated hybrid. An even number of electrons was relaxed without spin, and then tested for a lower magnetic state in r²SCAN, but not in the hybrids. \"HSE06, relaxed\" is no single point, but has each structure converged again in HSE06. At each charge DFT relaxed starting structures about the site. Where a first round of those gave a form of the wanted sort, with an even number of electrons, a learned potential proposed more. The lowest form of that sort was taken, which needn't be the lowest in the cell. Where hops were searched, it then settled, step by step, into any lower minimum that it reaches with its charge kept, either over less than 0.2 eV or, if that minimum is no hop away, by a way no higher than its lowest hop. The film wasn't annealed about it. At −1 it's the ion N³⁻ at the chosen O's site, or within 2.5 Å of it. At 0 that N has one hole, and at +1 it's bonded to a neighbouring O, wherever the two then lie. A lone N with two holes, or one that is bonded to several O, wasn't searched. A single hole counts as trapped if two atoms have at least 0.45 of its spin in r²SCAN, by Hirshfeld's moments. r²SCAN tends to spread a hole, and to distort the film too little about it. It may find none where a hybrid would, and the hybrids' single points may bind one too weakly. That, or a missed form, would make the correlation energy U too low. A formation energy has the Fermi level at the same method's conduction edge, counts N from ½N₂ and O from ½O₂ at rest, and has Kumagai and Oba's correction for a charge's images. A level (q/q′) is the Fermi level at which those charges' lowest forms tie. Unless they say otherwise, levels are counted from the same method's conduction edge in the perfect cell, with its atoms at rest, so a positive one is in the band. The valence edge is that cell's highest filled level, and a level under it means that the holes would rather be in the band. Two charges' forms may lie at different places, and what is calculated from both then includes the energy of that move. The edges are from a 2×2×2 mesh through Γ. Electrons that spread over more than a quarter of the atoms are the band's, and give no value. Atoms' charges and spins, lengths and harmonic wavenumbers are r²SCAN's, the last with all but the defect's own atoms held. A free energy adds the ideal gases, those atoms' modes and an O₂'s spin states, less the chosen O's three modes for each O of the film that those atoms include or replace, and no other change in the film's vibrations or edges. To see whether the glass itself had relaxed, each of r²SCAN's forms was undone and relaxed, which can miss a gain. A form one hop away wasn't, and may include one. It's the end of a hop that was recorded, and others may end lower. In, Ga and Zn count as bonded to O, F or N within 2.65, 2.35 and 2.5 Å, and to Cl within 0.35 more. Two anions are bonded within 2.1 Å, or 2.3 with Cl. A metal's count of O leaves out an added O₂. Its bond to O is broken or made if it passes that length by 0.15 Å on both sides. Coordinates are in Å from the middle of the defect's anions, or from the O that has most of a lone hole, as are a form's distances to the chosen site and to other forms. The film's change leaves out any atom that is added or taken out, with its bonds.", "film's_making": "The film is modelled by 8 cubic, periodic and stoichiometric cells of 168 atoms, with no surface and no hydrogen of their own. A learned potential cooled each from a melt, at 10 K/ps from 1,900 to 700 K, at no pressure. r²SCAN relaxed the cells to zero pressure, though a cube keeps a shear stress of about 1 GPa, and aged them: it put a vacancy (neutral, and +2) or a proton at each O, or a hydride beside each metal atom, relaxed, undid that and relaxed again, and kept any form that was over 0.04 eV lower with no O–O or metal–metal bond. A wider search can still find lower ones. A sputtered or ALD film isn't made so, and its structure may differ.", "known_errors": "At 30 sites of ten such defects in three compositions, r²SCAN's search was repeated with up to twice the starts and other random shakes. Of their 55 forms, 51 kept their energy within 0.05 eV. The other four differed by 0.3 to 0.5 eV (20 to 35% of r²SCAN's mean gap), two each way, so a search can miss a lower form. In cells four times as large, relaxed again in r²SCAN at the lower cutoff and with no new search, 55 formation energies moved by 0.13 eV, and 39 levels by 0.12 (root mean squares; both about 9% of that gap). Those of charged added O, of two holes and of two trapped electrons moved by up to 0.5. At the same structures, 16 r²SCAN levels differed in VASP by 0.04 eV, and 47 formation energies by 0.08 (root mean squares; 3 and 6% of that gap). From each method's conduction edge, 27 two-electron levels of added O, and of N, F or Cl in an O's place, lay on average 0.60 eV higher in r²SCAN than in the RPA with G₀W₀'s edge, and 0.42 higher in HSE06 (20 and 14% of G₀W₀'s gap). DD-PBE0's and HISS's differed from the RPA's by 2 and 4% of it (root mean squares).", "lab_check": "No energy or level of this defect in an amorphous film was compared with a measurement, so those and their trends with composition are unchecked. In crystals, the enthalpies of making Zn₃N₂, GaN and InN from their metals' oxides and N₂, with O₂ given off, were compared with measured ones, at 298 K and with r²SCAN's harmonic modes. HSE06's were 8% too low (0.39 eV for each N; a root mean square), which misses our bar of 0.2 eV, DD-PBE0's 8%, r²SCAN's 6% and HISS's 3%. HSE06's changes between metals were off by 22% of the measured changes, within our bar of 50%. In crystalline ZnO, the (0/−1) level's depth under the conduction edge was compared with a measured optical threshold. HSE06's was 45% too shallow (0.95 eV), which misses our bar of 0.3 eV, r²SCAN's 72%, DD-PBE0's 30% and HISS's 27%, though a threshold can overstate a level's depth. There HSE06 puts most of the neutral form's hole on N, as is observed. The level's change between oxides is unchecked. HSE06's gap of amorphous InGaZnO₄ is 21% under measured ones, and DD-PBE0's and HISS's are 8 to 9% over.", "cell": {"atoms": "In42 Ga14 Zn14 O98", "side_Å": 12.91, "film's_density_g/cm³": 6.27}, "site": "cell 2, site 159 (In2Zn2), an O that was chosen at random, apart from its cell's others", "that_O_in_the_perfect_film": {"its_metals_(and_how_many_O_each_has)": "Zn at 2.00 Å (4 O), Zn at 2.06 Å (4 O), In at 2.12 Å (5 O), In at 2.21 Å (6 O)", "Bader_charge_e": -1.29, "electron's_potential_energy_over_the_mean_at_O_eV": -0.01, "atoms_within_3.5_Å_of_it_xyz": "O 0.00 0.00 0.00; Zn 1.88 0.67 0.09; Zn -0.27 -1.80 -0.97; In -0.38 -0.47 2.04; In -1.26 1.17 -1.38; O -1.97 -0.85 -1.57; O 2.50 -1.19 0.47; O -2.61 1.32 0.34; O 1.46 0.24 2.71; Zn -3.03 -0.76 0.20; O -2.21 -1.37 1.87; O 1.78 2.70 0.41; O 0.01 0.78 -3.19; O 1.02 -2.15 -2.38; O 2.72 1.07 -1.68; O -0.27 3.02 -1.65"}, "cell's_gap_eV": {"r²SCAN": 1.07, "HSE06": 2.12, "DD-PBE0": 2.9, "HISS": 3.01, "HSE06, relaxed": 2.19}, "calculated_static_permittivity_in_the_correction": 13.9, "charges": [{"charge": "+1", "starting_structures": "33", "it_is": "N bonded to an O", "bonds": ["O–N at 1.526 Å"], "its_anions": [{"atom": "O", "its_metals_(and_how_many_O_each_has)": "In at 2.20 Å (5 O), In at 2.34 Å (6 O)", "Bader_charge_e": -0.9}, {"atom": "N", "its_metals_(and_how_many_O_each_has)": "Zn at 1.90 Å (2 O), Zn at 1.99 Å (3 O), In at 2.20 Å (4 O)", "Bader_charge_e": -0.86}], "from_the_chosen_site_Å": 1.93, "film's_change": {"furthest_move": "O by 0.53 Å", "move_over_0.5_Å": "2 O", "bonds_made": "1 In–O"}, "atoms_within_3.5_Å_xyz": "O 0.63 -0.40 0.16; N -0.63 0.40 -0.16; Zn 0.11 2.13 -0.40; Zn -1.74 -0.77 -1.32; In -1.75 0.57 1.73; In 1.06 -0.58 2.31; O 0.09 1.31 2.47; O -0.92 -1.43 2.35; In 2.89 -0.73 -0.37; O -0.52 -1.06 -2.81; O 2.21 -0.28 -2.36; In 1.01 -2.36 -2.07; O 1.12 2.32 -2.07; O -2.46 -2.37 -0.48", "its_own_atoms'_wavenumbers_cm⁻¹": [727, 635, 531, 398, 294, 206], "highest_filled_Kohn–Sham_level,_where_it's_over_the_valence_edge_and_lies_at_the_defect,_from_the_conduction_edge_eV": {"r²SCAN": -0.79, "HSE06": -1.71, "DD-PBE0": -2.49, "HISS": -2.56, "HSE06, relaxed": -1.68}, "formation_energy_eV": {"r²SCAN": 5.16, "HSE06": 5.26, "DD-PBE0": 5.63, "HISS": 5.91, "HSE06, relaxed": 5.28}, "of_which_the_images'_correction_in_r²SCAN_eV": 0.08, "to_add_for_a_free_energy_eV": {"against": "1 bar of N₂ and 0.2 bar of O₂", "100 °C": -0.08}}, {"charge": "0", "starting_structures": "8, of which 1 shared their charge with a band, or had no bond to hold it", "its_anions": [{"atom": "N", "its_metals_(and_how_many_O_each_has)": "Zn at 1.99 Å (3 O), Zn at 2.00 Å (3 O), In at 2.14 Å (4 O), In at 2.29 Å (5 O)", "Bader_charge_e": -1.24, "spin": 0.6}], "atoms_with_at_least_0.1_of_the_hole's_spin": [{"atom": "N", "its_metals_(and_how_many_O_each_has)": "Zn at 1.99 Å (3 O), Zn at 2.00 Å (3 O), In at 2.14 Å (4 O), In at 2.29 Å (5 O)", "Bader_charge_e": -1.24, "spin": 0.6, "is_the_defect's_own_atom": true}, {"atom": "O", "its_metals_(and_how_many_O_each_has)": "Zn at 1.95 Å (3 O), In at 2.10 Å (5 O), In at 2.10 Å (5 O)", "Bader_charge_e": -1.22, "spin": 0.12, "from_the_first_Å": 2.67, "is_the_defect's_own_atom": false}], "from_the_chosen_site_Å": 0.1, "film's_change": {"furthest_move": "O by 0.16 Å"}, "atoms_within_3.5_Å_xyz": "N 0.00 0.00 0.00; Zn -0.30 -1.73 -0.95; Zn 1.81 0.86 0.07; In -0.43 -0.37 2.06; In -1.28 1.25 -1.42; O 2.45 -0.94 0.50; O -2.04 -0.76 -1.57; O -2.60 1.39 0.33; O 1.40 0.36 2.79; Zn -3.06 -0.69 0.22; O -2.29 -1.28 1.93; O 0.96 -2.09 -2.40; O -0.03 0.87 -3.21; O 1.76 2.83 0.39; O 2.68 1.18 -1.71", "formation_energy_eV": {"r²SCAN": 4.7, "HSE06": 4.83, "DD-PBE0": 4.85, "HISS": 4.96, "HSE06, relaxed": 4.83}}, {"charge": "−1", "starting_structures": "33", "it_is": "a nitride ion", "its_anions": [{"atom": "N", "its_metals_(and_how_many_O_each_has)": "Zn at 1.87 Å (2 O), Zn at 1.98 Å (3 O), In at 2.10 Å (4 O), In at 2.18 Å (5 O)", "Bader_charge_e": -1.53}], "from_the_chosen_site_Å": 0.05, "film's_change": {"furthest_move": "O by 0.94 Å", "move_over_0.5_Å": "1 O", "bonds_broken": "1 Zn–O", "bonds_made": "1 In–O"}, "atoms_within_3.5_Å_xyz": "N 0.00 0.00 0.00; Zn 1.56 1.02 -0.05; Zn -0.28 -1.76 -0.87; In -0.38 -0.47 2.01; In -1.29 1.14 -1.33; O -2.07 -0.87 -1.55; O -2.72 1.32 0.39; O 1.57 0.04 2.67; Zn -3.08 -0.76 0.26; O 2.47 -2.12 0.37; O -0.04 0.79 -3.20; O -2.28 -1.33 1.98; O 0.94 -2.13 -2.36; O 2.63 1.17 -1.68; O 1.82 2.90 0.40; O -0.31 3.03 -1.63", "its_own_atoms'_wavenumbers_cm⁻¹": [664, 605, 433], "highest_filled_Kohn–Sham_level,_where_it's_over_the_valence_edge_and_lies_at_the_defect,_from_the_conduction_edge_eV": {"r²SCAN": -0.58, "HSE06": -1.46, "DD-PBE0": -2.22, "HISS": -2.21, "HSE06, relaxed": -1.58}, "formation_energy_eV": {"r²SCAN": 4.38, "HSE06": 4.14, "DD-PBE0": 3.82, "HISS": 3.92, "HSE06, relaxed": 4.1}, "of_which_the_images'_correction_in_r²SCAN_eV": 0.11, "to_add_for_a_free_energy_eV": {"against": "1 bar of N₂ and 0.2 bar of O₂", "100 °C": -0.05}}], "between_the_charges'_forms_in_r²SCAN_Å": {"+1 and 0": 1.8, "+1 and −1": 1.9, "0 and −1": 0.1}, "levels_from_the_conduction_edge_eV": {"(+1/−1)": {"r²SCAN": -0.39, "HSE06": -0.56, "DD-PBE0": -0.9, "HISS": -1.0, "HSE06, relaxed": -0.59}, "(+1/0)": {"r²SCAN": -0.45, "HSE06": -0.43, "DD-PBE0": -0.78, "HISS": -0.95, "HSE06, relaxed": -0.45}, "(0/−1)": {"r²SCAN": -0.33, "HSE06": -0.69, "DD-PBE0": -1.03, "HISS": -1.04, "HSE06, relaxed": -0.73}}, "those_levels_over_the_valence_edge_eV": {"(+1/−1)": {"r²SCAN": 0.68, "HSE06": 1.56, "DD-PBE0": 2.0, "HISS": 2.01, "HSE06, relaxed": 1.6}, "(+1/0)": {"r²SCAN": 0.61, "HSE06": 1.69, "DD-PBE0": 2.12, "HISS": 2.06, "HSE06, relaxed": 1.74}, "(0/−1)": {"r²SCAN": 0.74, "HSE06": 1.43, "DD-PBE0": 1.87, "HISS": 1.96, "HSE06, relaxed": 1.47}}, "correlation_energy_U,_the_second_electron's_level_less_the_first's_eV": {"r²SCAN": 0.13, "HSE06": -0.26, "DD-PBE0": -0.25, "HISS": -0.1, "HSE06, relaxed": -0.28}, "stablest_of_these_charges_at_the_conduction_edge,_before_any_hop": {"r²SCAN": "−1", "HSE06": "−1", "DD-PBE0": "−1", "HISS": "−1", "HSE06, relaxed": "−1"}, "those_methods_agree_on_it": true, "formation_energy_of_this_site's_bare_vacancy,_before_any_settling_elsewhere,_by_charge_eV": {"+2": {"r²SCAN": 3.2, "HSE06": 3.37, "DD-PBE0": 4.07, "HISS": 4.51, "HSE06, relaxed": 3.45}, "0": {"r²SCAN": 4.0, "HSE06": 3.78, "DD-PBE0": 3.83, "HISS": 4.33, "HSE06, relaxed": 3.72}}, "energy_of_filling_it_from_½N₂,_with_electrons_at_the_conduction_edge_eV": {"from charge 0 to −1": {"r²SCAN": 0.38, "HSE06": 0.36, "DD-PBE0": -0.01, "HISS": -0.41, "HSE06, relaxed": 0.38}, "from charge +2 to −1": {"r²SCAN": 1.17, "HSE06": 0.78, "DD-PBE0": -0.25, "HISS": -0.59, "HSE06, relaxed": 0.65}}, "note_on_the_runs": "A run of rough relaxations has up to four, with the time of all and the steps of the longest.", "run_times": ["rough r²SCAN relaxations of a search, in our DFT code, 43 runs (168 atoms): 80 to 2,269 s each on 4 vCPUs (AMD EPYC, Intel Xeon).", "relaxations with a learned potential, and not DFT, 2 runs (168 atoms): 5 to 7 s each on one shared H100.", "r²SCAN relaxation and single point, in our DFT code, 3 runs (168 atoms): 157 to 280 s each on 8 vCPUs (AMD EPYC).", "single points in HSE06, DD-PBE0, HISS, with the search for lower states, in our DFT code, 3 runs (168 atoms): 43 to 155 s each on one H100.", "HSE06 relaxation and single point, in our DFT code, 3 runs (168 atoms): 23 to 52 s each on one H100.", "r²SCAN force constants by finite differences, in our DFT code, 3 runs (168 atoms): 172 to 425 s each on 8 vCPUs (AMD EPYC).", "the molecule N₂ in each method, with its modes, in our DFT code (2 atoms): 130 s on 8 vCPUs (AMD EPYC).", "the molecule O₂ in each method, in our DFT code (2 atoms): 46 s on one H200.", "r²SCAN relaxation and single point, in our DFT code (168 atoms): 20 s on one H200.", "single points in HSE06, DD-PBE0, HISS, with the search for lower states, in our DFT code (168 atoms): 60 s on one H200.", "HSE06 relaxation and single point, in our DFT code (168 atoms): 28 s on one H200.", "single points in r²SCAN, HSE06, DD-PBE0, HISS, with the search for lower states, in our DFT code (168 atoms): 138 s on one H200.", "single points in HSE06, with the search for lower states, in our DFT code (168 atoms): 41 s on one H200."]}